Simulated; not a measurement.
{"formula": "Ni12Al3Sn", "space_group": "P4/mmm", "property": "orbital make-up of the electronic states", "method": {"name": "r²SCAN, with Löwdin's projections of the states", "program": "our DFT code", "known_error": "In our tests on 61 crystals, our DFT code and VASP agreed within 0.05 eV on a centre and 1 point on a share nine times in ten, but another choice of orbitals often changes a share by 10 to 60% of itself, and typically moves a centre by 0.1 eV, or by 0.3 for an early metal's d and 0.7 for a metal's p."}, "notes": ["Our DFT code projects the states on free atoms' orbitals, made orthogonal by Löwdin's method, and our own script averages over energy, so counts and shares are approximate.", "A shell's centre is the mean energy of the middle 80% of its filled states, over all its element's atoms, and its marks are the means around their 10% and 90% points. Its count includes its share of the bonds, so a formally empty shell has one too.", "Energies are from the Fermi level, and states are counted down to −12 eV, or −17 for Al 3p, Sn 5s and Sn 5p. A shell may have gaps between its marks, so its centre is a mean and needn't be a level. Weight in a distant band can pull a mark far out, and the centre too.", "Densities of states are of both spins, and are converged to about 5%, except beside narrow peaks and in dips. Those at the Fermi level are averaged over about 0.1 eV, so beside a steep edge they take in its tail.", "The rest of the states lies in shells that aren't named, such as most elements' outer s, or in no orbital, as between the atoms. Most metals' empty p shells aren't projected on, so their neighbours' counts and shares take in part of that weight.", "These states are calculated without spin–orbit coupling, which would split Sn 5p."], "caution": "The crystal's structure or ground state is in some doubt; see the notes after the results.", "values": {"filled_shells": {"Ni 3d": {"electrons_per_atom": 8.9, "centre_eV": -2.0, "lower_mark_eV": -3.8, "upper_mark_eV": -0.7}, "Al 3p": {"electrons_per_atom": 2.4, "centre_eV": -4.33, "lower_mark_eV": -7.4, "upper_mark_eV": -1.8}, "Sn 5s": {"electrons_per_atom": 1.5, "centre_eV": -8.57, "lower_mark_eV": -11.0, "upper_mark_eV": -2.6}, "Sn 5p": {"electrons_per_atom": 2.9, "centre_eV": -4.7, "lower_mark_eV": -7.5, "upper_mark_eV": -2.1}}, "states_at_the_fermi_level_per_eV_per_atom": 0.56, "mean_states_per_eV_per_atom_in_ranges_from_the_fermi_level": {"−1.5 to 0 eV": 1.93, "−0.3 to 0 eV": 0.54, "0 to 0.3 eV": 0.61, "0 to 1.5 eV": 0.43}, "shares_at_the_fermi_level_percent": {"Ni 3d": 82, "Al 3p": 5, "Sn 5p": 2, "Sn 5s": 1, "the rest": 11}, "states_at_the_fermi_level_per_eV_per_atom_of_its_element": {"Ni 3d": 0.62, "Al 3p": 0.14, "Sn 5s": 0.07, "Sn 5p": 0.17}}, "structure": {"cell": {"a": 3.578, "c": 14.209}, "sites": [["Ni", "1a", 0, 0, 0], ["Ni", "1b", 0, 0, 0.5], ["Ni", "2g", 0, 0, 0.2443], ["Ni", "4i", 0, 0.5, 0.1219], ["Ni", "4i", 0, 0.5, 0.365], ["Al", "1c", 0.5, 0.5, 0], ["Al", "2h", 0.5, 0.5, 0.2435], ["Sn", "1d", 0.5, 0.5, 0.5]], "relaxed_in": "r²SCAN", "starting_structure": "a calculated one, made by putting other elements into a structure from the Materials Project or the Crystallography Open Database and relaxing it with the learned potential PET-OMat"}, "ground_state": {"method": "r²SCAN", "program": "our DFT code", "energy_above_hull_meV_per_atom": 10, "magnetic_order": "ferromagnetic", "kind_of_order_is_decided_in_this_method": false}, "notes_on_the_results": {"notes": ["Within 1.5 eV of the Fermi level the density of states, per eV and atom and averaged over about 0.1 eV, is highest (3.18) at −1.30 eV. It stays above half of that from −2.08 to −0.58 eV, which reaches beyond those 1.5 eV. Within 1.5 eV of the Fermi level it is lowest (0.31) at +0.55 eV.", "The remaining notes are on the crystal's structure and ground state.", "The magnetic order is undecided, since the lowest states are too close to rank with confidence. DFT often gives a metal weak moments that the real one lacks, so this one's may not be real."]}, "run_times": {"this_property": ["Our DFT code, r²SCAN single point with density of states (16 atoms, 300 k-points, 1,620-point k-mesh for the density of states, spin-polarised): 59 s on 16 vCPUs (AMD EPYC)."]}}